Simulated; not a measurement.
{"formula": "YPd6Sn", "space_group": "P4/mmm", "property": "optical response and colour of a metal", "method": {"name": "r²SCAN", "program": "dft", "known_error": "In our tests on 21 metals, its reflectance near 633 nm missed the measured one by 4 percentage points in the median, but by 19 to 28 in copper, TiN and AuAl₂, and in an earlier test by 38 in VN."}, "notes": ["The spectrum is that of independent particles, without local fields or spin–orbit coupling. The free electrons' damping isn't calculated, but taken as 0.1 eV. The transitions between bands are smeared by 0.1 eV, and their lifetimes, which would smooth peaks and dips, are left out.", "A reflectance is a flat surface's at normal incidence, and the colour is that of its mirror reflection in daylight. They and ε are means over polarisations. The film is free-standing and has that mean ε, and the sunlight is AM1.5G. The sphere is far smaller than the wavelength, and a value for a range is a mean over photon energy.", "The lowest plasmon is taken as the first energy at which ε₁ rises through zero with an ε₂ under 2, or under 5 if that zero is sharp."], "values": {"unscreened_plasma_energy_of_free_electrons_eV": 3.74, "least_unscreened_plasma_energy_over_polarisations_eV": 3.67, "polarisation_of_plasmon_and_onset": "none, as they are those of the mean ε", "lowest_plasmon_eV": null, "interband_onset_eV": null, "reflectance_percent": {"450 nm": 56, "550 nm": 59, "633 nm": 59, "650 nm": 59}, "permittivity_at_633_nm": {"ε1": 1.1, "ε2": 29}, "interband_ε2": {"0.5 eV": 23, "0.75 eV": 20, "1 eV": 28, "1.25 eV": 35, "1.5 eV": 32, "2 eV": 28, "3 eV": 15, "5 eV": 8.3}, "colour_CIELAB": {"L*": 81, "a*": -1, "b*": 3, "C*": 3}, "sunlight_absorbed_by_an_opaque_piece_percent": 42, "daylight_through_a_10_nm_film_percent": 18, "width_of_hyperbolic_range_eV": 0.0, "absorption_of_a_small_sphere_in_water_um2_per_um3": {"400 to 700 nm": 14, "700 to 1350 nm": 3.7}, "mean_interband_ε2_from_800_to_2500_nm": 28}, "structure": {"cell": {"a": 4.069, "c": 8.025}, "sites": [["Y", "1a", 0, 0, 0], ["Pd", "1c", 0.5, 0.5, 0], ["Pd", "1d", 0.5, 0.5, 0.5], ["Pd", "4i", 0, 0.5, 0.2595], ["Sn", "1b", 0, 0, 0.5]], "relaxed_in": "r²SCAN", "starting_structure": "a calculated one from the Alexandria database"}, "ground_state": {"method": "r²SCAN", "program": "dft", "energy_above_hull_meV_per_atom": 4, "magnetic_order": "none"}, "notes_on_the_results": {"notes": ["The free electrons' plasma energy is 3.74 eV (3.7 across c and 3.9 along c). The mean ε₁ first rises through zero at 0.65 eV, but with an ε₂ of 26 that is too damped to count as a plasmon. The mean ε has no plasmon up to 24 eV.", "Up to 8 eV, the mean ε₂ of the transitions between bands has a local peak of 35 at 1.2 eV. It is already over 1 at 0.3 eV, the lowest energy that is looked at, so no onset is given.", "At 633 nm, by axis, ε is 2.7 + 32i across c and −2.2 + 24i along c.", "The absorption of a small sphere of it in water has no strong, clear peak between 0.5 and 5 eV, but rises to 58 μm² per μm³ by 5 eV. The sphere's plasmon needs ε₁ near −3.5 and a small ε₂.", "From 4.34 eV to 4.96 eV, ε₁ is negative for one polarisation and positive for another, and that is the widest of several such stretches. But to count as hyperbolic it has to be larger in size than ε₂ in both, and no such range is 0.05 eV wide. Within that stretch it comes nearest at 4.80 eV, where ε is −1.3 + 8.8i across c and 0.93 + 7.8i along c."]}, "run_times": {"this_property": ["r²SCAN single point with independent-particle optics (8 atoms, 432 k-points, 143 bands, k·p interpolation between the k-points): 1.9 min on 4 vCPUs (AMD EPYC)."]}}